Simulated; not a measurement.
{"material": "amorphous SiO₂/largely crystalline HfO₂ with an oxide layer of 75% P and 25% Nd", "family": "dipole layers between amorphous silica and largely crystalline hafnia", "design": {"dopant": "P", "codopant": "Nd", "share": 25}, "added_cations_1e14_per_cm2": {"Nd": 1.81, "P": 5.44}, "method": "Learned potentials made this structure. NEP89 quenched the two films, and PET-MAD relaxed them, and then, with every mass set to 25 u, melted the middle of the stack at 5000 K, held it at 3200 K for 4.5 ps, cooled it to 1400 K in 9 ps and then to 100 K, and relaxed it. r²SCAN in our DFT code at 500 eV (PAW, Γ point, dipole correction) then relaxed it for up to 12 steps, towards 0.12 eV/Å. Atoms tagged 0 stayed where the potentials put them, and those tagged 2 moved as one body. The undoped stacks' and crystalline oxides' values were calculated beforehand in our DFT code, with the same PAW files. A threshold shift is the vacuum step of a blank, which is the same stack with a layer of HfO₂, less this stack's. The learned potential is poor for open 4f shells, so it melted La in place of Nd, and only the DFT relaxation tells the two apart. There Nd is trivalent, with its 4f electrons held in the core, so their levels are left out of the gap. In trials with P alone, no chain of bonds joined the silica to the hafnia in 3 of 16 cells. The shift of such a cell is that of two separate faces with the oxide between them, and not of a bonded gate stack.", "check_against_measurements": "This method missed its check: for six elements, differences between mean shifts were 0.32 V off, where 0.25 was allowed and predicting no change gives 0.44. That supports a large change's direction, and not its size. The other quantities are unchecked. No measured shift was compared for Nd. No measured shift was compared for P.", "limits": "There is no silicon channel, gate metal or fixed charge, and the layer was put at the interface by hand. The potentials have no explicit long-range electrostatics. PET-MAD's energies favour large dipoles more than r²SCAN's do, so it probably exaggerates differences between layers. The slab's free faces can set its gap. The melt's height is fixed by an assumed volume for each oxide, which the added thickness mostly repeats.", "note": "This is one small glass. Its step scatters from glass to glass by 0.6 to 1.2 V, depending on the layer, so only the mean of many is a prediction. A state's shares are as our DFT code divides it among the atoms, and another division would give other shares.", "caution": "Some of these results are doubtful; see the notes after them.", "zero_of_the_shifts": "The blank only adds HfO₂ to HfO₂, which should shift nothing, yet its vacuum step lies 0.26 ± 0.05 V from that of the stack with no layer, for an unknown cause. So the zero of these shifts is unsure by about that much, and those from the blank were mostly more negative than the measured ones.", "threshold_shift_of_all_cells_V": {"mean": -0.706, "standard_error": 0.099, "cells": 126, "mean_from_the_stack_with_no_layer": -0.432}, "r2SCAN": {"vacuum_step_hafnia_less_silica_eV": 0.953, "slab_gap_eV": 2.935, "highest_filled_state_shares": {"O": 0.95, "Si": 0.0, "Hf": 0.05, "P": 0.0, "Nd": 0.0}, "lowest_empty_state_shares": {"O": 0.58, "Si": 0.15, "Hf": 0.02, "P": 0.22, "Nd": 0.02}, "threshold_shift_V": -1.687, "largest_force_left_eV_per_angstrom": 2.351, "dopants": {"Nd": {"effective_coordination_number": 5.91, "oxygen_bond_angstrom": 2.399, "share_of_its_oxygens_on_Si": 0.23, "share_of_its_oxygens_on_Hf": 0.31}, "P": {"effective_coordination_number": 3.83, "oxygen_bond_angstrom": 1.532, "share_of_its_oxygens_on_Si": 0.3, "share_of_its_oxygens_on_Hf": 0.43}}, "Si_O_Si_bridges": 42, "oxygens_on_one_Si": 12, "O_O_bonds": 0}, "structure_from_the_learned_potentials": {"cell_angstrom": [10.5, 10.5, 30.0], "elements": "O O Si O O O O O O O Si O O O Si Si O O Si Si O O Si Si O O Si O Si Si O Si Si Si Si Si O Si Si O Si O Si O O O O O Si O O O O O O Si O O O O O O O Si O O Si O O O O O O Hf Hf Hf O O O Hf O O O O O Hf O O O Hf Hf Hf O O O Hf O O O O O Hf O O O O O O O Hf O O O O Hf O Hf O O Hf Hf O O O Hf O O O O O Hf O Hf Hf Hf Hf O Hf O O O Hf O Hf O P P Nd O O O O P O P O P O O O P O O Nd O O O O O O", "tags": "10100010110100101111011010000011100011111111101011110000100000100001011122112221211122111112122221211212212122121111121221112222222111121112222111111111111111111111111111", "positions_angstrom": [[8.409, 8.754, 9.928], [10.096, 2.97, 6.003], [0.178, 0.444, 10.963], [10.276, 7.886, 8.126], [8.275, 9.634, 7.483], [0.673, 5.413, 7.245], [8.957, 5.971, 9.773], [6.567, 9.819, 5.338], [1.056, 6.339, 9.693], [1.281, 0.707, 12.044], [7.968, 6.648, 6.352], [3.525, 4.436, 16.067], [10.433, 0.871, 7.548], [6.603, 4.826, 8.344], [0.182, 5.88, 17.258], [10.237, 1.318, 5.993], [10.298, 6.27, 12.021], [7.549, 2.512, 13.051], [6.88, 3.281, 11.828], [4.242, 4.644, 12.0], [8.426, 7.992, 5.496], [4.307, 0.636, 10.603], [5.245, 10.243, 11.618], [3.906, 7.888, 7.902], [1.616, 7.61, 13.205], [9.047, 0.356, 5.369], [1.273, 0.52, 8.379], [5.052, 3.951, 6.523], [8.095, 9.594, 5.87], [8.754, 8.41, 8.435], [6.349, 6.638, 10.298], [4.909, 7.342, 10.696], [4.576, 2.236, 10.193], [2.573, 0.771, 5.839], [4.541, 2.48, 6.974], [5.128, 10.182, 6.003], [9.542, 10.048, 11.777], [0.073, 2.88, 9.541], [8.13, 9.361, 11.374], [7.837, 8.162, 12.439], [7.372, 5.446, 9.737], [3.628, 4.651, 13.513], [4.477, 4.09, 14.811], [3.743, 3.414, 11.009], [5.784, 4.374, 12.354], [2.347, 10.496, 7.274], [4.026, 6.112, 11.303], [4.578, 6.407, 7.753], [10.363, 5.629, 10.544], [0.319, 4.07, 10.612], [6.093, 2.352, 10.719], [7.697, 4.241, 10.785], [7.896, 7.128, 7.921], [5.435, 1.147, 6.685], [3.135, 2.264, 6.177], [9.962, 4.317, 6.965], [6.839, 10.315, 11.292], [4.354, 2.448, 8.58], [2.32, 7.533, 7.664], [6.473, 6.124, 5.995], [8.878, 5.3, 6.242], [1.109, 0.936, 5.158], [4.215, 8.169, 9.457], [0.96, 6.769, 8.139], [9.624, 3.639, 8.412], [4.681, 8.892, 6.889], [5.628, 5.337, 7.146], [1.452, 2.105, 8.987], [3.78, 10.468, 5.079], [9.812, 1.675, 10.322], [4.946, 8.636, 11.725], [0.869, 10.129, 9.659], [5.735, 5.677, 22.91], [6.99, 2.175, 24.491], [7.622, 5.407, 16.084], [8.269, 0.704, 19.032], [8.458, 5.679, 23.097], [5.736, 2.176, 22.909], [5.698, 0.426, 24.866], [5.414, 1.908, 20.511], [5.696, 7.432, 24.866], [4.73, 3.796, 21.135], [2.09, 1.518, 20.235], [3.1, 9.993, 17.194], [0.443, 3.928, 24.858], [9.574, 7.428, 23.384], [7.443, 6.705, 17.549], [1.55, 7.477, 20.115], [0.933, 7.299, 17.31], [2.475, 1.12, 18.388], [5.077, 10.083, 17.576], [6.992, 9.174, 24.491], [4.405, 0.351, 21.354], [3.21, 2.178, 23.106], [5.738, 9.172, 22.908], [9.573, 3.927, 23.383], [0.444, 0.427, 24.859], [9.617, 4.097, 21.216], [8.46, 9.176, 23.098], [9.677, 2.296, 19.296], [7.993, 9.494, 14.542], [4.322, 7.43, 23.396], [10.126, 1.318, 14.877], [8.14, 7.426, 24.914], [2.885, 3.928, 24.918], [5.475, 8.105, 17.117], [5.697, 3.93, 24.867], [1.615, 4.176, 20.774], [8.137, 3.928, 24.91], [1.735, 9.176, 24.491], [9.56, 5.775, 16.116], [0.443, 7.427, 24.859], [9.794, 7.872, 13.957], [9.77, 7.409, 21.313], [8.472, 4.017, 19.29], [4.177, 9.012, 19.232], [5.538, 5.571, 20.735], [0.486, 5.672, 22.902], [5.351, 6.196, 18.791], [1.736, 5.675, 24.49], [6.992, 5.678, 24.491], [4.539, 1.235, 18.766], [6.762, 0.217, 20.417], [6.899, 0.445, 17.553], [9.573, 0.428, 23.385], [3.208, 9.18, 23.106], [2.884, 0.428, 24.921], [3.209, 5.679, 23.104], [0.483, 2.175, 22.904], [8.139, 0.426, 24.913], [4.324, 0.428, 23.397], [9.978, 0.505, 21.307], [0.514, 5.773, 20.708], [0.075, 9.167, 20.578], [5.443, 9.188, 20.768], [4.324, 3.93, 23.394], [9.162, 9.491, 19.296], [0.514, 2.451, 20.831], [5.958, 4.556, 15.199], [0.485, 9.173, 22.904], [8.456, 2.177, 23.097], [1.737, 2.177, 24.49], [2.882, 7.428, 24.919], [2.354, 8.228, 18.404], [5.258, 0.355, 15.541], [2.678, 4.546, 17.396], [0.516, 6.574, 13.462], [1.016, 9.818, 13.844], [9.212, 0.917, 17.069], [0.501, 9.876, 16.11], [4.728, 7.346, 21.333], [2.886, 3.24, 18.124], [6.212, 7.318, 18.22], [1.213, 4.644, 16.85], [0.038, 0.808, 16.295], [5.092, 0.436, 13.107], [4.371, 0.905, 14.42], [6.672, 8.25, 19.345], [7.107, 2.571, 19.686], [4.57, 2.445, 14.498], [8.247, 8.114, 13.973], [10.116, 5.452, 18.791], [7.518, 6.95, 14.573], [7.697, 1.282, 15.197], [2.958, 0.49, 14.449], [1.107, 1.661, 16.968], [7.372, 5.304, 20.335], [7.93, 3.92, 17.34], [2.963, 5.81, 18.152], [1.376, 9.829, 19.086]]}, "structure_after_r2SCAN": {"cell_angstrom": [10.5, 10.5, 30.0], "elements": "O O Si O O O O O O O Si O O O Si Si O O Si Si O O Si Si O O Si O Si Si O Si Si Si Si Si O Si Si O Si O Si O O O O O Si O O O O O O Si O O O O O O O Si O O Si O O O O O O Hf Hf Hf O O O Hf O O O O O Hf O O O Hf Hf Hf O O O Hf O O O O O Hf O O O O O O O Hf O O O O Hf O Hf O O Hf Hf O O O Hf O O O O O Hf O Hf Hf Hf Hf O Hf O O O Hf O Hf O P P Nd O O O O P O P O P O O O P O O Nd O O O O O O", "tags": "10100010110100101111011010000011100011111111101011110000100000100001011122112221211122111112122221211212212122121111121221112222222111121112222111111111111111111111111111", "positions_angstrom": [[8.404, 8.739, 9.902], [10.096, 2.97, 6.003], [0.178, 0.42, 10.93], [10.276, 7.886, 8.126], [8.275, 9.634, 7.483], [0.673, 5.413, 7.245], [8.912, 6.007, 9.822], [6.567, 9.819, 5.338], [0.942, 6.347, 9.76], [1.321, 0.596, 11.966], [7.968, 6.648, 6.352], [3.251, 4.305, 15.793], [10.433, 0.871, 7.548], [6.603, 4.826, 8.344], [0.004, 5.436, 16.578], [10.237, 1.318, 5.993], [9.969, 5.86, 12.268], [7.443, 3.045, 13.284], [6.759, 3.501, 11.902], [4.061, 4.756, 11.801], [8.426, 7.992, 5.496], [4.317, 0.651, 10.504], [5.29, 10.287, 11.493], [3.906, 7.888, 7.902], [1.234, 6.921, 13.74], [9.047, 0.356, 5.369], [1.273, 0.52, 8.379], [5.052, 3.951, 6.523], [8.095, 9.594, 5.87], [8.754, 8.41, 8.435], [6.29, 6.676, 10.23], [4.88, 7.405, 10.63], [4.56, 2.27, 10.181], [2.573, 0.771, 5.839], [4.541, 2.48, 6.974], [5.128, 10.182, 6.003], [9.562, 9.964, 11.74], [0.052, 2.847, 9.535], [8.117, 9.378, 11.307], [7.731, 8.115, 12.238], [7.321, 5.484, 9.725], [3.334, 4.727, 13.246], [4.081, 3.965, 14.492], [3.648, 3.471, 10.857], [5.614, 4.637, 12.186], [2.347, 10.496, 7.274], [3.86, 6.231, 11.119], [4.578, 6.407, 7.753], [10.269, 5.556, 10.586], [0.281, 4.032, 10.623], [6.01, 2.416, 10.902], [7.642, 4.289, 10.78], [7.896, 7.128, 7.921], [5.435, 1.147, 6.685], [3.135, 2.264, 6.177], [9.962, 4.317, 6.965], [6.89, 10.387, 11.177], [4.354, 2.448, 8.58], [2.32, 7.533, 7.664], [6.473, 6.124, 5.995], [8.878, 5.3, 6.242], [1.109, 0.936, 5.158], [4.208, 8.273, 9.419], [0.96, 6.769, 8.139], [9.624, 3.639, 8.412], [4.681, 8.892, 6.889], [5.628, 5.337, 7.146], [1.441, 2.092, 9.003], [3.78, 10.468, 5.079], [9.785, 1.647, 10.32], [4.99, 8.685, 11.67], [0.822, 10.092, 9.615], [5.283, 5.136, 22.165], [6.538, 1.634, 23.747], [7.451, 4.741, 15.254], [8.148, 0.118, 18.683], [8.006, 5.138, 22.352], [5.283, 1.634, 22.164], [5.246, -0.115, 24.121], [5.171, 1.373, 19.934], [5.244, 6.89, 24.121], [4.334, 3.244, 20.382], [1.772, 0.999, 19.63], [2.94, 9.499, 16.555], [-0.009, 3.386, 24.113], [9.122, 6.886, 22.64], [7.207, 5.841, 16.86], [1.197, 7.002, 19.448], [0.774, 6.812, 16.604], [2.29, 0.589, 17.818], [4.927, 9.609, 16.986], [6.54, 8.632, 23.747], [4.094, -0.243, 20.6], [2.758, 1.637, 22.361], [5.286, 8.631, 22.163], [9.12, 3.386, 22.639], [-0.008, -0.115, 24.114], [9.186, 3.648, 20.408], [8.008, 8.635, 22.353], [9.416, 1.846, 18.593], [7.463, 9.16, 14.488], [3.87, 6.889, 22.651], [9.872, 0.691, 14.436], [7.687, 6.884, 24.17], [2.432, 3.386, 24.173], [5.605, 7.71, 16.476], [5.244, 3.388, 24.122], [1.242, 3.681, 20.122], [7.685, 3.386, 24.165], [1.282, 8.635, 23.746], [9.628, 5.486, 15.0], [-0.01, 6.886, 24.114], [9.438, 7.7, 13.903], [9.383, 6.854, 20.563], [8.128, 3.504, 18.604], [4.018, 8.436, 18.503], [5.037, 5.049, 19.947], [0.034, 5.13, 22.157], [4.955, 5.689, 17.917], [1.284, 5.134, 23.745], [6.539, 5.136, 23.746], [4.314, 0.715, 18.156], [6.533, -0.341, 19.889], [6.732, -0.047, 17.126], [9.121, -0.113, 22.641], [2.755, 8.638, 22.361], [2.431, -0.113, 24.176], [2.756, 5.138, 22.359], [0.03, 1.634, 22.159], [7.687, -0.115, 24.168], [3.872, -0.113, 22.652], [9.469, -0.01, 20.482], [0.154, 5.285, 20.005], [-0.234, 8.592, 19.906], [5.213, 8.6, 20.106], [3.872, 3.388, 22.65], [8.91, 8.806, 18.564], [0.214, 1.982, 20.129], [5.593, 4.291, 14.88], [0.032, 8.631, 22.159], [8.004, 1.635, 22.352], [1.284, 1.636, 23.745], [2.43, 6.886, 24.174], [2.142, 7.776, 17.805], [5.08, 0.595, 15.348], [2.347, 4.061, 16.999], [-0.161, 6.429, 13.658], [0.957, 9.51, 13.566], [9.055, 0.274, 16.683], [0.352, 9.332, 15.697], [4.263, 6.822, 20.58], [2.646, 2.725, 17.537], [6.054, 6.681, 17.539], [0.937, 4.131, 16.276], [-0.174, 0.248, 15.86], [5.224, 0.529, 12.941], [4.215, 0.847, 14.109], [6.479, 7.434, 18.805], [6.839, 2.035, 18.986], [3.914, 2.376, 14.015], [7.804, 7.907, 13.787], [9.734, 5.052, 17.956], [7.253, 6.536, 14.067], [7.493, 1.12, 15.246], [2.986, 0.0, 13.98], [0.901, 1.163, 16.418], [6.857, 4.704, 19.522], [7.971, 3.212, 16.358], [2.478, 5.249, 17.859], [1.19, 9.339, 18.479]]}, "notes_on_the_results": {"known_limit": "Where our DFT code holds a lanthanide's 4f shell in the core, it uses pslibrary's PAW files with an added f projector. That projector was set by agreement with VASP, so a repeat in VASP isn't wholly independent. "}, "run_times": ["melt and quench of 2 cells with the learned potential PET-MAD, 64 runs (170 atoms): 2,519 to 5,143 s each on 4 vCPUs (AMD EPYC, Intel Xeon).", "r²SCAN relaxation in our DFT code, 127 runs (170 atoms): 147 to 1,183 s each on 16 vCPUs (AMD EPYC, Intel Xeon).", "HSE06 single point in our DFT code, 4 runs (170 atoms): 701 to 963 s each on 16 vCPUs (Intel Xeon).", "r²SCAN relaxation in our DFT code (170 atoms): 905 s on 16 vCPUs (Intel Xeon)."]}